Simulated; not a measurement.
{"formula": "Nb4CoSi", "space_group": "P4/mcc", "property": "pair of antisites", "of": {"defect": "Co and Si on each other's sites", "charge": 0}, "method": {"name": "r²SCAN supercell, relaxed in a fixed cell", "program": "dft", "known_error": "It wasn't checked against measurement; in our tests larger cells changed it by up to 0.52 eV, and may change it by more where the two atoms aren't neighbours or leave their sites."}, "notes": ["Two nearby atoms of unlike elements, from among Co, Nb and Si, were exchanged in a supercell of 48 atoms that repeats every 10.0 Å, and all atoms were relaxed in the fixed cell.", "The remaining notes are on the crystal's structure and ground state.", "r²SCAN puts the magnetic metals Cr, Fe and Co too low in energy beside many of their compounds, so one that has been made can seem unstable, most of all where that element is among its competing phases."], "caution": "Some of these results are doubtful; see the notes after them.", "values": {"energy_to_exchange_two_nearby_atoms_eV": -0.45}, "structure": {"cell": {"a": 6.184, "c": 4.999}, "sites": [["Nb", "8m", 0.1519, 0.3324, 0], ["Co", "2a", 0, 0, 0.25], ["Si", "2c", 0.5, 0.5, 0.25]], "relaxed_in": "r²SCAN", "starting_structure": "a calculated one from the Materials Project"}, "ground_state": {"method": "r²SCAN", "program": "dft", "energy_above_hull_meV_per_atom": 25, "magnetic_order": "none"}, "notes_on_the_results": {"notes": ["The cheapest pair is Co–Si (4.37 Å), whose exchange takes −0.45 eV. Since that is below zero, the crystal is lower with some atoms exchanged than in this order.", "The mean distance to the atoms that were nearest to each site goes from 2.57 to 2.60 Å with Si on Co's site (8 Nb and 2 Co) and from 2.66 to 2.61 Å with Co on Si's site (8 Nb and 2 Si, which end at 2.44 to 2.67 Å).", "The exchanged atoms' moments: Co +0.7 μB, against +0.0 on its own site. Each is counted in a sphere whose size follows the atom's shortest bond, so part of a change can come from that. It has a moment of 0.27 μB.", "A learned potential (PET-OMat) gave DFT its first guess, and found no other low minimum by pushing the atoms around this pair, leaving aside any in which it goes back. Further pairs were relaxed only with that potential, which puts Nb–Si (2.70 Å) and Co–Nb (2.58 Å) higher, though it can misrank them."]}, "run_times": {"this_property": ["The learned potential PET-OMat, relaxations of a supercell with an antisite pair (48 atoms, 3 defect positions): 29 s on 16 vCPUs (AMD EPYC).", "r²SCAN relaxation in a fixed cell, 3 runs (48 atoms, 3×3×3 k-mesh, 4 steps): from 55 s to 2.9 min (spin-polarised) on 16 vCPUs (Intel Xeon), summing to 5.0 min.", "r²SCAN single point, 2 runs (48 atoms, spin-polarised): 55 s (3×3×3 k-mesh) and 4.1 min (192 k-points) on 16 vCPUs (AMD EPYC).", "r²SCAN single point, 2 runs (12 atoms): 12 s (108 k-points) and 38 s (768 k-points) on 4 vCPUs (Intel Xeon).", "Together these used 2.8 vCPU-hours.", "Its runs, timed or not, include those on the perfect crystal."]}}